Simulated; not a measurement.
{"molecule": "Se(OH)", "what": "The cross section and rate for the ionisation of hydroxoselenium by electrons, with its polarisability, in the gas", "formula": "HOSe", "ligands": {"OH": "hydroxo"}, "about": "Each species is calculated as one molecule in vacuum, in its lowest form found. Molecules are chosen to fill series, and some have never been made.", "series": ["The ions of M(OH), in the gas", "The ions of SeX, in the gas", "The ions of SeOₙ(OH), in the gas"], "method": {"structure": "The lowest form found of the neutral, a doublet, from starts that the learned potential OrbMol-v2 proposed. It was relaxed in ωB97X-D3(BJ), in PySCF.", "cross_section": "The binary-encounter-Bethe (BEB) model of Kim and Rudd (Phys. Rev. A 50, 3954), a formula with no fitted constant, on the binding and kinetic energies of Hartree–Fock orbitals from PySCF 2.15.1. Those are in def2-TZVP. The level with the largest share (95%) of the orbital that ωB97X-D3(BJ)'s ion lacks is moved to ωB97M-V's vertical ionisation energy, as is any that lies above that, and the others keep Hartree–Fock's energies, which are often too deep. The rates depend strongly on those levels, so they're rougher than the peak. It's the total over all the ions that a collision gives, but leaves out excitation followed by autoionisation. Orbitals of like energies are listed together. Atoms beyond Ne have that basis uncontracted, and SBKJC core potentials, after Huo and Kim (Chem. Phys. Lett. 319, 576). Ionisation from those cores is left out.", "on_G₀W₀'s_levels": "The same sum, on ωB97X-D3(BJ)'s orbitals in that basis, with their binding energies from PySCF's G₀W₀ (density-fitted, by analytic continuation), and with no level moved. Each estimates a band of the photoelectron spectrum, without spin–orbit coupling, though beyond about 20 eV a real band often breaks up into satellites. Levels that DFT puts deeper than 40 eV only keep DFT's energies, and are marked so. A level's make-up is Löwdin's, in the free atoms' orbitals. Each spin has levels of its own, which only roughly stand for the ion's multiplets.", "dipole_and_polarisability": "ωB97M-V without its VV10 term, in PySCF, with all electrons in x2c-TZVPPall and diffuse functions. The polarisability is the electronic part alone, from the dipole in small static fields."}, "checks_against_measurements": ["On 13 measured peak cross sections of main-group molecules (etchants, CO2 and halides of Si, Ga, Ge and Sn), BEB on Hartree–Fock's levels is off by a mean of 1.54 Å² (20.6%), and it misses the limits that were set beforehand (20% in values, 50% in their differences, and 85% of those with the right sign). Its mean signed error is -9.8%, and its largest is 3.71 Å². Its differences between related molecules are 38% off, and 10 of the 11 that are clearly not zero have the right sign. On those 13, BEB on G₀W₀'s levels is off by 22.7%, and misses the limits too. On 7 more (alcohols, oxides of nitrogen and C2H2), which are too few to judge, the two are off by 12.5% and 20.6%, or 16.1% and 19.5% with a rough value for SiMe4.", "The rates, and the cross sections away from the peak, aren't checked.", "On 240 measured photoelectron bands up to 20 eV, of 50 small closed-shell molecules with no metal (matched in order), G₀W₀ is off by a mean of 0.24 eV (1.6%) and at most 1.0 eV, which passes the limit of 3% that was set beforehand. On 58 measured first bands of closed shells, many with heavy atoms, G₀W₀ is off by a mean of 0.15 eV (1.3%) and at most 0.5 eV, which passes the limit of 3% that was set beforehand. Radicals' aren't checked.", "On 16 measured polarisabilities (of hydrides, halides, three metallocenes and OsO4), ωB97M-V is off by a mean of 0.31 Å³ (3.6%), which passes the limit of 6% that was set beforehand, as do its trends. It had no case like this one, so this counts as unchecked."], "vertical_ionisation_energy_eV": {"ωB97M-V": 9.27, "PBE0-D3(BJ)": 9.23, "r²SCAN-D4": 9.19, "B2GP-PLYP-D3(BJ)": 9.2, "CCSD(T)": 9.24}, "Hartree–Fock_orbitals_[binding_eV,kinetic_eV,electrons]": [[9.3, 19.4, 1, "moved to the ionisation energy"], [9.8, 19.9, 1], [11.0, 27.6, 1], [14.3, 54.6, 1], [14.7, 44.1, 1], [15.2, 47.4, 1], [16.1, 52.4, 1], [18.3, 48.6, 1], [18.6, 49.6, 1], [23.2, 25.3, 1], [25.2, 22.3, 1], [37.2, 68.6, 2], [560.6, 794.5, 2]], "BEB_cross_section_Å²": {"10 eV": 0.0946, "12 eV": 0.55, "15 eV": 1.26, "20 eV": 2.47, "30 eV": 4.15, "50 eV": 5.44, "70 eV": 5.68, "100 eV": 5.47, "200 eV": 4.3, "500 eV": 2.52, "1000 eV": 1.52}, "its_peak": {"eV": 70, "Å²": 5.68}, "BEB_rate_coefficient_for_Maxwellian_electrons_m³_per_s": {"kT = 2 eV": {"value": 2.5e-16, "with_the_methods'_highest_and_lowest_ionisation_energies": [2.5e-16, 2.5e-16]}, "kT = 3 eV": {"value": 1.7e-15, "with_the_methods'_highest_and_lowest_ionisation_energies": [1.7e-15, 1.7e-15]}, "kT = 5 eV": {"value": 9.6e-15, "with_the_methods'_highest_and_lowest_ionisation_energies": [9.6e-15, 9.7e-15]}, "kT = 10 eV": {"value": 4.4e-14, "with_the_methods'_highest_and_lowest_ionisation_energies": [4.4e-14, 4.4e-14]}}, "on_G₀W₀'s_levels": {"G₀W₀_levels_[binding_eV,kinetic_eV,electrons,make-up]": [[9.2, 20.7, 1, "93% Se 4p"], [9.6, 21.1, 1, "92% Se 4p"], [10.0, 30.2, 1, "78% Se 4p, 22% O 2p"], [13.0, 52.1, 1, "85% O 2p"], [14.1, 49.6, 2, "72% O 2p, 22% Se 4p"], [14.3, 50.0, 1, "67% O 2p, 21% Se 4p"], [17.0, 48.2, 1, "56% O 2p"], [17.3, 49.0, 1, "59% O 2p"], [21.5, 25.4, 1, "67% Se 4s, 25% O 2p"], [22.4, 23.9, 1, "73% Se 4s, 20% O 2p"], [32.3, 68.4, 2, "70% O 2s"], [524.3, 793.9, 2, "100% O 1s", "DFT's"]], "BEB_cross_section_Å²": {"10 eV": 0.123, "12 eV": 0.658, "15 eV": 1.47, "20 eV": 2.83, "30 eV": 4.65, "50 eV": 6.03, "70 eV": 6.25, "100 eV": 6.0, "200 eV": 4.7, "500 eV": 2.73, "1000 eV": 1.65}, "its_peak": {"eV": 69, "Å²": 6.26}, "BEB_rate_coefficient_for_Maxwellian_electrons_m³_per_s": {"kT = 2 eV": 2.9e-16, "kT = 3 eV": 2e-15, "kT = 5 eV": 1.1e-14, "kT = 10 eV": 4.9e-14}, "agreement": "Its first level, at 9.18 eV, is 1% below ωB97M-V's vertical ionisation energy without its spin–orbit shift. Its peak is 10% above that on Hartree–Fock's levels, and its rate at kT = 3 eV is 17% above theirs."}, "in_ωB97M-V": {"dipole_moment_D": 1.38, "mean_polarisability_Å³": 4.94}, "atoms_in_ωB97X-D3(BJ)_Å": "Se 0.000 0.000 0.000; O -1.706 0.353 0.330; H -1.743 1.115 0.920", "run_times": ["ωB97X-D3(BJ) relaxations of a neutral species, with its vibrations, and its single points in four functionals and with spin–orbit coupling, and its ions at that structure, its Hartree–Fock orbitals and its dipole in small fields, in PySCF (3 atoms): 89 s on 4 vCPUs (AMD EPYC).", "ωB97X-D3(BJ) single points of a neutral and its cation, with the neutral's Hartree–Fock orbitals and G0W0 levels, in PySCF (3 atoms): 21 s on 4 vCPUs (AMD EPYC)."]}